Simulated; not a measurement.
{"formula": "HgGa4P4Se", "space_group": "R3m", "property": "lattice thermal conductivity", "of": {"temperature_K": 600}, "method": {"name": "the phonons' Boltzmann equation with three-phonon, four-phonon and isotope scattering, and wave-like tunnelling between branches, on forces from r²SCAN", "program": "The DFT code, phono3py 4.13 and FourPhonon 1.3, with our own scripts for the force constants", "known_error": "In our test of r²SCAN near 300 K on 7 crystals with such strongly damped phonons, it was typically a factor of 1.4 from the measured value, and mostly too low."}, "notes": ["The crystal is taken as perfectly ordered, and any mixing of its elements on one kind of site, as in a solid solution, would usually lower the conductivity, and greatly if their masses differ widely.", "The conductivity is a mean over directions, for the perfect lattice as it is at 0 K, whether or not that survives to this temperature.", "The force constants were fitted to the forces in 142 randomly displaced supercells, with Born charges found by perturbation theory with r²SCAN.", "The strongest bonds set the cubic forces' share, which says little of a loosely held atom.", "The carriers' medians are weighted by the heat that each mode carries, and that of the free path needn't be the product of the other two. These medians follow whichever modes still carry the heat, so more scattering can raise them.", "The carriers' speed along a direction is only its part that way, and the figures that name no direction are of the mean.", "Branches are counted from the lowest at each wavevector.", "The phonons' mesh has 867 wavevectors, and a listed mode's share of the heat is that of all its equivalent wavevectors together. The modes nearest Γ also stand for the longer waves that the mesh misses, so their shares, and those of the lowest frequencies, depend on the mesh. The four-phonon rates are sampled at random, so the lifetime and share of a mode that is scattered mostly that way can be far off.", "Tunnelling between branches is in the conductivity, and is left out of the shares of the heat and of the medians.", "The grains' walls are taken to scatter every phonon. The values by axis within one grain have the bulk crystal's tunnelling.", "An element's sites are numbered in the order in which the structure lists them.", "Wavevectors q are in the reciprocal axes of the conventional cell.", "The values leave out spin–orbit coupling.", "The remaining notes are on the crystal's structure and ground state.", "With spin–orbit coupling a gap in r²SCAN is usually too narrow, so it needn't be nearer the real one than the gap without."], "caution": "Some of these results are doubtful; see the notes after them.", "values": {"conductivity_W_per_m_K": 2.1, "conductivity_by_axis_W_per_m_K": {"a": 2.8, "b": 2.8, "c": 0.75}, "isotopically_pure_conductivity_W_per_m_K": 2.1, "conductivity_in_100_nm_grains_W_per_m_K": 1.8, "conductivity_by_axis_within_one_100_nm_grain_W_per_m_K": {"a": 2.4, "b": 2.4, "c": 0.65}, "frequency_below_which_heat_is_carried_in_100_nm_grains_cm-1": {"50%": 92, "90%": 152}, "percent_of_heat_by_the_lowest_three_branches_in_100_nm_grains": 7, "lattice_thermal_diffusivity_mm2_per_s": 1.1, "isochoric_heat_capacity_MJ_per_m3_K": 1.86, "heat_carriers": {"median_free_path_nm": 10, "median_speed_km_per_s": 2.3, "median_lifetime_ps": 4.6, "percent_of_heat_capacity_that_carries_half_the_heat": 3.3}, "heat_carriers_along_the_best_direction": {"median_speed_km_per_s": 1.8, "median_lifetime_ps": 4.5, "percent_of_heat_capacity_that_carries_half_the_heat": 2.2}, "heat_carriers_along_the_worst_direction": {"median_speed_km_per_s": 1.7, "median_lifetime_ps": 5.1, "percent_of_heat_capacity_that_carries_half_the_heat": 0.22}, "frequency_below_which_heat_is_carried_cm-1": {"50%": 90, "90%": 139}, "percent_of_heat_by_frequency_cm-1": {"0 to 20": 4, "20 to 40": 3, "40 to 60": 13, "60 to 80": 15, "80 to 100": 31, "100 to 120": 21, "120 to 140": 4, "140 to 160": 1, "160 to 180": 2, "180 to 200": 3, "over 200": 4}, "percent_of_heat_by_branch": {"1": 1, "2": 4, "3": 4, "4": 14, "5": 17, "6": 10, "7 to 30": 51}, "modes_that_carry_the_most_heat": [{"branch": 2, "at": "q = (1/17, 0, 0)", "equivalent_wavevectors": 6, "frequency_cm-1": 15, "speed_km_per_s": 2.7, "lifetime_ps": 45, "percent_of_heat": 3.6}, {"branch": 5, "at": "q = (1/17, 0, 1)", "equivalent_wavevectors": 6, "frequency_cm-1": 47, "speed_km_per_s": 4.8, "lifetime_ps": 7.4, "percent_of_heat": 2.0}, {"branch": 5, "at": "q = (0, 1/17, 1)", "equivalent_wavevectors": 6, "frequency_cm-1": 48, "speed_km_per_s": 4.3, "lifetime_ps": 8.5, "percent_of_heat": 1.9}, {"branch": 8, "at": "q = (0, 2/17, 1)", "equivalent_wavevectors": 6, "frequency_cm-1": 81, "speed_km_per_s": 5.2, "lifetime_ps": 7.6, "percent_of_heat": 1.7}, {"branch": 7, "at": "q = (1/17, 1/17, 1)", "equivalent_wavevectors": 12, "frequency_cm-1": 70, "speed_km_per_s": 4.7, "lifetime_ps": 4.0, "percent_of_heat": 1.6}, {"branch": 8, "at": "q = (2/17, 1/17, 0)", "equivalent_wavevectors": 12, "frequency_cm-1": 89, "speed_km_per_s": 4.2, "lifetime_ps": 4.9, "percent_of_heat": 1.4}, {"branch": 6, "at": "q = (2/17, 0, 0)", "equivalent_wavevectors": 6, "frequency_cm-1": 72, "speed_km_per_s": 5.3, "lifetime_ps": 5.2, "percent_of_heat": 1.3}, {"branch": 8, "at": "q = (2/17, 1/17, 1)", "equivalent_wavevectors": 12, "frequency_cm-1": 92, "speed_km_per_s": 4.4, "lifetime_ps": 4.1, "percent_of_heat": 1.2}], "heat_capacity_weighted_anharmonic_linewidth_percent_of_frequency": 6.9, "that_linewidth_without_four_phonon_scattering_percent": 3.9, "cubic_forces_at_classical_thermal_displacements_percent_of_harmonic": 23, "four_phonon_percent_of_heat_carrying_phonons_scattering": 29, "tunnelling_percent_of_conductivity": 9}, "structure": {"cell": {"a": 3.904, "c": 49.27}, "sites": [["Hg", "3a", 0, 0, 0], ["Ga", "3a", 0, 0, 0.1919], ["Ga", "3a", 0, 0, 0.398], ["Ga", "3a", 0, 0, 0.5885], ["Ga", "3a", 0, 0, 0.795], ["P", "3a", 0, 0, 0.0494], ["P", "3a", 0, 0, 0.2399], ["P", "3a", 0, 0, 0.4461], ["P", "3a", 0, 0, 0.843], ["Se", "3a", 0, 0, 0.6374]], "relaxed_in": "r²SCAN", "starting_structure": "a calculated one, made by putting other elements into a structure from the Materials Project or the Crystallography Open Database and relaxing it with the learned potential PET-OMat"}, "ground_state": {"method": "r²SCAN", "program": "dft", "energy_above_hull_meV_per_atom": 29, "magnetic_order": "none"}, "notes_on_the_results": {"notes": ["The conductivity would be 45% higher without four-phonon scattering, and 1% lower in the relaxation-time approximation.", "Our own correction for the longest sound waves, which phono3py's mesh samples poorly, gives 4% of the conductivity.", "Tunnelling isn't calculated again for the mean values without four-phonon scattering, with one isotope of each element and in grains, but is held at 0.19 W/(m K).", "By the fitted force constants, the lowest optical mode at Γ is 24 cm⁻¹, moving the atoms mostly perpendicular to c, with 54% of its kinetic energy on Hg, 28% on Ga (10% on Ga3) and 12% on P; and the lowest mode of the waves that double the cell, at q = (1/2, 0, 1/2), is 9 cm⁻¹, moving the atoms mostly perpendicular to c, with 86% of its kinetic energy on Hg and 14% on Se. Under 40 cm⁻¹ the fit can be off by tens of cm⁻¹, and can hide a weak instability.", "At 600 K its phonons are strongly damped. Heat then also shifts their frequencies, which is left out, and can change the value by a third or more.", "In its harmonic spectrum, by frozen waves, a mode at Γ or on the zone's boundary is too soft, beside the calculation's noise, to be sure of its frequency or that it's real.", "The remaining notes are on the crystal's structure and ground state.", "Without spin–orbit coupling, a narrow gap in r²SCAN of a compound of Sb, Te, Hg or Tl can be too wide as well as too narrow."]}, "run_times": {"this_property": ["Drawing of randomly displaced supercells: 1 s on 4 vCPUs (Intel Xeon).", "r²SCAN single point, 110 runs: from 8 s (50 atoms, 5 k-points) to 34 s (50 atoms, 24 k-points) on 16 vCPUs, summing to 23 min.", "r²SCAN single point, 36 runs (30 atoms): from 21 s (9 k-points) to 29 s (10 k-points) on 4 vCPUs (AMD EPYC), summing to 15 min.", "r²SCAN DFPT permittivity and Born charges with their ground state (10 atoms, 128 k-points, 1,024-point k-mesh for the density and further k-points of its own for the field's response): 1.9 min on 16 vCPUs (AMD EPYC).", "phono3py and FourPhonon, phonon Boltzmann transport with three-phonon scattering and randomly sampled four-phonon processes, after a fit of force constants to given forces (10 atoms, 867 three-phonon q-points): 2.8 min on 16 vCPUs (Intel Xeon).", "Together these used 8.4 vCPU-hours."]}}